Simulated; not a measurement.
{"formula": "NH4Eu(SO4)2", "space_group": "P2_1/c", "property": "effective masses", "method": {"name": "r²SCAN+rVV10 without spin–orbit coupling or phonons, as the bare bands' conductivity masses, averaged over each edge's carriers at 300 K", "program": "The DFT code and BoltzTraP2 26.3.1"}, "notes": ["The layers lie in the bc plane.", "A carrier's mass is the harmonic mean over directions.", "The distance to the next band is the least at one k-point, among the states within 0.1 eV of the edge.", "A density-of-states mass is that of one band with both spins which would hold as many carriers.", "Spin–orbit coupling on its heavy atoms can change the masses markedly.", "The moments are held in their order, which a real crystal may have lost at 300 K. Another order, even of nearly the same energy, can halve or double a heavy mass.", "Values are capped at 50 mₑ. A heavier mass is only rough, and the interpolation's noise can make it far too light.", "Coordinates of k are in the reciprocal axes of the conventional cell.", "The remaining notes are on the crystal's structure and ground state.", "r²SCAN puts Eu's filled 4f levels too high, which narrows the gap of a compound of divalent Eu or closes it, and its volume can be 5% too small. It also binds trivalent Eu too weakly, by about 0.6 eV for each Eu atom beyond its usual error, in our test against measurement.", "Beside the open 4f shell of trivalent Ce, Eu or Yb, the gap in r²SCAN+rVV10 usually opens at the 4f levels, and was 4 to 8 times too narrow in our tests on five oxides.", "r²SCAN+rVV10 can choose the wrong magnetic order, or give one to a crystal that really has none."], "caution": "Some of these results are doubtful; see the notes after them.", "values": {"electron_mass_mₑ": "over 50", "electron_masses_by_direction_mₑ": {"along b": 31, "at 5° from the normal to the ab plane": "over 50", "at 5° from a": "over 50"}, "electron_mass_within_layers_mₑ": 49, "electron_density_of_states_mass_mₑ": 20, "effective_density_of_conduction_states_at_300_K_per_cm3": 2.2e+21, "conduction_bottom_at": "near k = (0.26, 0.1, −0.45)", "distance_to_the_next_conduction_band_of_its_spin_eV": 0.0, "distance_to_the_conduction_bottom_of_the_other_spin_eV": 3.94, "hole_mass_mₑ": 16, "hole_masses_by_direction_mₑ": {"at 2° from the normal to the ab plane": 8.8, "along b": 20, "at 2° from a": 47}, "hole_mass_within_layers_mₑ": 12, "hole_density_of_states_mass_mₑ": 8.3, "effective_density_of_valence_states_at_300_K_per_cm3": 6e+20, "valence_top_at": "Γ", "distance_to_the_next_valence_band_of_its_spin_eV": 0.0, "distance_to_the_valence_top_of_the_other_spin_eV": 0.08}, "structure": {"cell": {"a": 8.694, "b": 7.09, "c": 10.661, "beta": 91.76}, "sites": [["N", "4e", 0.0695, 0.1483, 0.3408], ["H", "4e", 0.0174, 0.6018, 0.1047], ["H", "4e", 0.0322, 0.138, 0.2487], ["H", "4e", 0.0927, 0.2133, 0.8631], ["H", "4e", 0.1653, 0.0667, 0.3549], ["Eu", "4e", 0.4458, 0.6719, 0.6519], ["S", "4e", 0.2317, 0.6655, 0.4165], ["S", "4e", 0.3212, 0.1681, 0.6117], ["O", "4e", 0.1031, 0.5467, 0.3777], ["O", "4e", 0.1556, 0.1537, 0.6067], ["O", "4e", 0.2078, 0.7383, 0.0382], ["O", "4e", 0.2658, 0.6918, 0.8195], ["O", "4e", 0.3716, 0.1619, 0.188], ["O", "4e", 0.3728, 0.549, 0.4449], ["O", "4e", 0.3857, 0.1697, 0.4857], ["O", "4e", 0.3968, 0.01, 0.6854]], "relaxed_in": "r²SCAN+rVV10", "starting_structure": "a measured one from the Crystallography Open Database"}, "ground_state": {"method": "r²SCAN+rVV10", "program": "dft", "energy_above_hull_meV_per_atom": 0, "magnetic_order": "ferromagnetic", "kind_of_order_is_decided_in_this_method": false}, "notes_on_the_results": {"notes": ["The conduction band comes within 0.02 eV of its bottom at Γ too.", "Electrons, whose edge lies at a point near k = (0.26, 0.1, −0.45): 31.0 mₑ along b, 110 at 5° from the normal to the ab plane and 640 at 5° from a, with a harmonic mean of 70. Within the layers the mass runs from 31.0 mₑ along b to 110 along c, with a harmonic mean of 48.7, or 38.2 with the heavier counted as 50. Their band comes within 0.02 eV of that edge at Γ, where the gap counts as direct. Their density-of-states mass, that of one band with both spins which would hold as many carriers as all their valleys do, is 19.8 mₑ. At the edge's own wavevector, the next band of its spin lies 0.01 eV higher. Among the states within 0.1 eV of the edge, that vertical distance falls to zero. The other spin's edge lies about 3.94 eV higher.", "HSE06 puts the conduction bottom at zone-boundary point k = (0.5, 0.5, 0), so the electrons' masses may differ from these.", "HSE06 puts the valence top at zone-boundary point k = (0.5, 0, 0), so the holes' masses may differ from these.", "The gap of these bands, 0.54 eV, is well under HSE06's, 2.82, so their edges may be other states than the real ones, or have other shapes.", "The interpolation failed our checks on a uniform k-mesh of 80 points, so these masses are from one of 224, with any finer points near the band edges.", "The remaining notes are on the crystal's structure and ground state.", "Its Eu has a moment of about 6 μB, which marks it as trivalent, or nearly so. The real trivalent ion has no moment in its ground state, since its orbital moment, which is left out here, cancels its spin. r²SCAN+rVV10 also puts its one empty majority-spin 4f level at or just above the Fermi level, which closes any real gap or makes it far too narrow.", "The magnetic order is undecided, since the lowest states are too close to rank with confidence."], "on_the_method": {"known_error": "We have no test on magnets or on bands as narrow as its electrons' and holes', whose masses depend strongly on the functional, and whose real carriers often hop as small polarons."}}, "run_times": {"this_property": ["r²SCAN+rVV10 single point with band energies, 18 runs (64 atoms, 72 k-points, spin-polarised): from 48 s (bands at 1 k-point) to 3.6 min (bands at 160 k-points) on 16 vCPUs (AMD EPYC), summing to 47 min.", "BoltzTraP2, band interpolation and Boltzmann transport, 2 runs (64 atoms, 38 bands): 6 s (134 irreducible k-points) and 13 s (695 irreducible k-points) on 4 vCPUs (AMD EPYC).", "Together these used 13 vCPU-hours."]}}